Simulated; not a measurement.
{"material": "amorphous Sb₂₉As₂₁Se₃₂Te₁₈", "family": "selector and phase-change alloys", "design": {"base": "Se", "second": "Te", "second_percent": 18, "third": "Sb", "third_percent": 29, "fourth": "As", "fourth_percent": 21}, "nominal_atomic_percent": {"As": 21.0, "Sb": 29.0, "Se": 32.0, "Te": 18.0}, "method": "One cell of this glass, which learned potentials quenched from the melt and DFT then relaxed. One cell's values scatter about the glass's. The melts were cooled under a load, which was chosen to bring six trial glasses near their measured densities. So fast a quench leaves more disorder than a real glass has, and the composition may really crystallise or unmix. VASP then calculated the cells in r²SCAN+rVV10 at one k-point, without spin. A cell counts as relaxed if no force is over 0.15 eV/Å. A learned potential proposes how the ions follow a strain or a field, and directions in which it slides are pinned. That can leave one cell's modulus a fifth too high. The moduli are Voigt's averages, an upper bound. Neighbours are counted within 0.4 Å of the sum of their covalent radii but not across four-membered rings, and their means are over the atoms. The mean bond length averages each kind of bond's median. The formation energy is from the elements' crystals and molecules, whose runs had their own cutoff and k-meshes, with no correction. The electrons' responses are plain r²SCAN's. The spectrum is of independent electrons on a finer mesh, with the empty bands raised by HSE06's shift. Tauc's line is fitted where α is 100,000 to 400,000 per cm. The index is at 1550 nm, from that spectrum alone. The index leaves out the defects' absorption, below the Tauc gap or under 0.25 eV in r²SCAN. A nearly gapless cell's index can be a fifth from the others'.", "check_against_measurements": {"summary": "Against measurements on chalcogenide films and glasses, this method's mean error, and its root-mean-square error in a change, were: density 3% low and 4% (32 cases, and 1 with no value); Young's modulus 14% low and 20% (32 cases); index 7% high and 11% (18 cases); dielectric constant κ 4% high and 24% (8 cases, and 2 with no value); Tauc gap 22% low and 29% (27 cases). Over amorphous materials of all sorts, they were 1% high and 2% for 50 bond lengths, and 1% high and 13% for 53 coordination numbers. Between like materials the Tauc gap did no better than predicting no change. There were too few cases to judge dielectric constant κ. No formation energy or thermal conductivity was compared.", "properties": {"density": {"bar": "met", "least_change_taken_as_resolved": "10%"}, "Young's modulus": {"bar": "missed, with an error in a change of 20%, against a bar of 13% and 44% for predicting no change", "least_change_taken_as_resolved": "22%"}, "refractive index": {"bar": "missed, with an error in a change of 11%, against a bar of 3.5% and 22% for predicting no change", "least_change_taken_as_resolved": "13%"}, "mean bond length": {"bar": "missed, with an error in a change of 2.7% among films, against a bar of 2% and 22% for predicting no change", "least_change_taken_as_resolved": "4%"}, "mean coordination number": {"bar": "missed, with an error in a change of 13% (15% among films), against a bar of 10% and 69% for predicting no change", "least_change_taken_as_resolved": "17%"}}, "failed": {"Tauc gap, between like materials": "an error in a change of 29%, against a bar of 9% and 24% for predicting no change"}}, "atoms_in_the_cell": {"As": 21, "Sb": 29, "Se": 32, "Te": 18}, "density_g_per_cm3": 5.355, "youngs_modulus_gpa": 20.497, "mean_coordination": 2.66, "mean_bond_length_angstrom": 2.664, "formation_energy_ev_per_atom": -0.059, "static_dielectric_constant": 23.999, "refractive_index": 3.824, "tauc_gap_ev": 0.936, "bulk_modulus_gpa": 17.476, "shear_modulus_gpa": 7.856, "electronic_dielectric_constant": 12.819, "hse06_gap_between_levels_at_gamma_ev": 1.16, "failures": [], "structure_from_the_learned_potential": {"cubic_cell_side_angstrom": 14.485, "positions_angstrom": {"As": [[0.067, 5.223, 2.886], [13.646, 1.582, 2.599], [5.11, 13.752, 3.372], [8.57, 11.873, 3.017], [3.998, 3.142, 0.979], [2.529, 10.267, 11.975], [2.145, 0.734, 7.483], [5.957, 1.64, 1.283], [6.457, 12.309, 1.821], [7.197, 5.7, 9.848], [3.676, 1.503, 5.71], [5.481, 4.602, 14.1], [4.789, 7.888, 7.764], [12.812, 6.525, 1.708], [6.654, 6.264, 7.472], [9.067, 14.146, 3.713], [9.28, 4.26, 7.311], [2.818, 5.472, 13.072], [6.876, 0.417, 4.707], [0.029, 3.418, 1.194], [14.219, 1.086, 9.873]], "Sb": [[8.584, 8.15, 7.418], [2.63, 10.439, 1.53], [3.035, 4.88, 5.298], [11.103, 14.388, 11.851], [6.187, 10.106, 4.982], [0.714, 13.273, 14.291], [10.788, 13.462, 5.744], [11.396, 9.871, 4.087], [13.553, 11.94, 8.37], [1.098, 3.469, 12.805], [9.824, 1.348, 1.581], [13.675, 8.611, 6.82], [3.252, 13.129, 8.752], [0.083, 3.629, 7.631], [10.126, 2.986, 5.012], [8.79, 8.307, 0.867], [10.684, 6.885, 11.307], [10.165, 11.967, 0.778], [10.944, 2.739, 8.823], [6.692, 6.134, 3.936], [11.234, 10.602, 11.194], [1.314, 11.641, 4.799], [3.225, 6.241, 10.547], [12.15, 4.375, 0.274], [1.077, 7.278, 13.892], [11.187, 6.478, 3.845], [6.747, 13.478, 8.233], [7.529, 1.925, 10.753], [5.7, 12.85, 11.943]], "Se": [[11.242, 9.374, 1.392], [1.887, 2.655, 4.534], [8.086, 12.212, 6.518], [4.426, 0.199, 10.504], [8.129, 8.219, 4.368], [7.942, 1.345, 8.206], [1.304, 5.843, 7.016], [12.789, 4.614, 9.193], [7.382, 3.034, 14.408], [6.542, 2.483, 3.497], [13.504, 9.967, 10.055], [5.778, 3.807, 10.343], [11.924, 1.313, 6.052], [13.241, 1.454, 12.003], [7.803, 12.544, 10.424], [12.248, 0.547, 0.926], [4.565, 10.804, 10.792], [13.486, 5.406, 12.777], [4.532, 3.449, 6.889], [1.793, 8.438, 10.56], [0.157, 10.847, 0.556], [10.49, 6.313, 7.298], [1.337, 10.226, 7.046], [12.013, 8.616, 12.698], [5.614, 10.116, 2.201], [12.313, 12.357, 12.91], [9.708, 3.313, 11.121], [8.805, 14.268, 14.349], [12.337, 4.315, 4.789], [13.76, 8.697, 4.198], [6.086, 9.895, 7.785], [11.695, 10.268, 7.008]], "Te": [[2.092, 6.663, 2.028], [5.823, 6.741, 1.226], [0.892, 13.227, 10.425], [11.183, 13.39, 9.184], [1.774, 2.864, 9.956], [4.188, 8.061, 5.103], [0.401, 14.067, 5.937], [3.548, 1.745, 13.305], [3.671, 8.836, 13.886], [4.119, 12.318, 5.369], [5.702, 7.488, 11.077], [8.418, 10.516, 13.542], [9.096, 5.0, 2.678], [3.49, 12.766, 0.131], [8.773, 8.715, 10.278], [9.249, 6.088, 13.601], [12.486, 12.437, 3.584], [1.282, 14.485, 2.288]]}}, "structure_relaxed_by_dft": {"cubic_cell_side_angstrom": 14.547, "positions_angstrom": {"As": [[0.014, 5.237, 2.886], [13.686, 1.543, 2.689], [5.141, 13.819, 3.312], [8.613, 11.893, 3.052], [4.055, 3.119, 1.019], [2.445, 10.243, 11.993], [2.162, 0.802, 7.432], [6.03, 1.633, 1.326], [6.523, 12.325, 1.801], [7.267, 5.714, 9.881], [3.635, 1.599, 5.603], [5.526, 4.627, 14.224], [4.849, 8.027, 7.836], [12.81, 6.507, 1.69], [6.691, 6.366, 7.517], [9.072, 14.173, 3.757], [9.278, 4.32, 7.403], [2.829, 5.443, 13.112], [6.882, 0.359, 4.733], [14.542, 3.373, 1.247], [14.272, 1.066, 9.879]], "Sb": [[8.662, 8.227, 7.478], [2.559, 10.424, 1.577], [2.958, 5.013, 5.39], [11.196, 14.418, 11.914], [6.331, 10.201, 4.998], [0.808, 13.329, 14.305], [10.843, 13.534, 5.776], [11.432, 9.918, 4.108], [13.551, 12.001, 8.32], [1.16, 3.376, 12.874], [9.833, 1.359, 1.662], [13.78, 8.705, 6.854], [3.203, 13.19, 8.676], [14.54, 3.714, 7.752], [10.049, 3.023, 5.098], [8.909, 8.406, 0.821], [10.852, 6.904, 11.411], [10.245, 12.044, 0.824], [11.003, 2.78, 8.91], [6.627, 6.202, 3.97], [11.353, 10.63, 11.271], [1.342, 11.85, 4.72], [3.312, 6.2, 10.595], [12.196, 4.312, 0.286], [0.973, 7.225, 13.834], [11.188, 6.494, 3.836], [6.901, 13.49, 8.218], [7.577, 1.934, 10.763], [5.563, 12.91, 11.901]], "Se": [[11.34, 9.462, 1.375], [1.782, 2.823, 4.594], [8.401, 12.12, 6.692], [4.438, 0.232, 10.39], [8.169, 8.229, 4.427], [8.191, 1.282, 8.281], [1.271, 5.905, 7.217], [12.777, 4.756, 9.269], [7.428, 3.024, 14.497], [6.715, 2.443, 3.541], [13.585, 10.0, 10.005], [5.829, 3.798, 10.188], [11.892, 1.347, 6.167], [13.317, 1.46, 12.024], [7.739, 12.549, 10.497], [12.261, 0.537, 1.01], [4.437, 10.838, 10.743], [13.52, 5.339, 12.831], [4.559, 3.508, 6.8], [1.775, 8.353, 10.606], [0.14, 10.944, 0.568], [10.533, 6.346, 7.309], [1.294, 10.438, 7.023], [12.186, 8.664, 12.772], [5.609, 10.174, 2.226], [12.45, 12.393, 12.977], [9.718, 3.338, 11.191], [8.814, 14.354, 14.485], [12.285, 4.309, 4.787], [13.783, 8.718, 4.213], [6.197, 10.017, 7.809], [11.711, 10.269, 7.009]], "Te": [[1.973, 6.684, 1.935], [5.879, 6.797, 1.213], [0.889, 13.266, 10.409], [11.185, 13.415, 9.292], [1.756, 2.857, 10.022], [4.293, 8.177, 5.17], [0.374, 14.247, 5.923], [3.602, 1.692, 13.397], [3.589, 8.838, 13.931], [4.154, 12.392, 5.349], [5.775, 7.461, 11.164], [8.549, 10.609, 13.561], [9.067, 4.978, 2.773], [3.547, 12.723, 0.239], [8.858, 8.69, 10.379], [9.358, 6.124, 13.666], [12.564, 12.457, 3.589], [1.267, 0.002, 2.273]]}}, "run_times": ["melt and quench on a learned NEP in LAMMPS, and an anneal on PET-MAD-S 1.6, 6 runs (100 atoms): 994 to 1,260 s each on 4 vCPUs (AMD EPYC).", "r²SCAN+rVV10 relaxation in VASP, 6 runs (100 atoms): 467 to 1,822 s each on 16 vCPUs (AMD EPYC, Intel Xeon).", "r²SCAN response to a field in VASP, 4 runs (100 atoms): 1,125 to 6,830 s each on 16 vCPUs (AMD EPYC, Intel Xeon).", "r²SCAN+rVV10 elastic constants in VASP, 6 runs (100 atoms): 526 to 1,027 s each on 16 vCPUs (AMD EPYC, Intel Xeon).", "HSE06 levels in VASP, 4 runs (100 atoms): 186 to 325 s each on 16 vCPUs (AMD EPYC, Intel Xeon).", "r²SCAN optical spectrum in VASP, 4 runs (100 atoms): 519 to 795 s each on 16 vCPUs (AMD EPYC).", "r²SCAN+rVV10 force constants in VASP, 3 runs (100 atoms): 493 to 1,014 s each on 16 vCPUs (AMD EPYC)."]}